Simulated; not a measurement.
{"formula": "NaTlCl3", "space_group": "R3", "property": "spin–orbit splittings at the band edges", "method": {"name": "r²SCAN with spin–orbit coupling", "program": "dft", "known_error": "In our tests on 11 semiconductors with no atom heavier than tellurium, r²SCAN's split-off energies were typically 5% under the measured ones (in Carrier and Wei, arXiv:cond-mat/0403409), while its gaps are usually too narrow, and its spin splittings have had only one test against measurement (Sakano et al., arXiv:1205.3005)."}, "notes": ["The bands, and so the gap, were made self-consistent with spin–orbit coupling, with no atom moved.", "Coordinates of k are in the reciprocal axes of the conventional cell.", "The remaining notes are on the crystal's structure and ground state.", "The gap of a halide in r²SCAN+rVV10 is typically 25 to 35% too narrow, by our tests."], "values": {"r²SCAN_gap_without_the_coupling_eV": 2.15, "r²SCAN_gap_with_the_coupling_eV": 2.15, "valence_top_at": "near k = (0, 0.28, 1.39)", "conduction_bottom_at": "zone-boundary point k = (0, 0, 1.5)", "valence_spin_splitting_meV": 8, "conduction_spin_splitting_meV": 0, "conduction_spin_splitting_coefficient_α_eV_Å": "under 0.05"}, "structure": {"cell": {"a": 7.017, "c": 19.21}, "sites": [["Na", "3a", 0, 0, 0], ["Na", "3a", 0, 0, 0.4816], ["Tl", "3a", 0, 0, 0.1981], ["Tl", "3a", 0, 0, 0.6743], ["Cl", "9b", 0.0058, 0.3176, 0.7458], ["Cl", "9b", 0.0193, 0.6049, 0.2533]], "relaxed_in": "r²SCAN+rVV10", "starting_structure": "a calculated one from the Alexandria database"}, "ground_state": {"method": "r²SCAN+rVV10", "program": "dft", "energy_above_hull_meV_per_atom": 27, "magnetic_order": "none"}, "notes_on_the_results": {"notes": ["Without the coupling, neither edge is a threefold level that lies clear of the other bands, so no split-off energy is given.", "Spins at the valence edge: the band's two branches lie 7.8 meV apart. The edge is a valley away from the k-points at which time reversal makes them meet, so it has no linear coefficient.", "Spins at the conduction edge: the band's two branches lie within 1 meV of each other. Near the zone-boundary point k = (0, 0, 1.5) they have no splitting that is linear in k, or one with a coefficient under 0.05 eV Å. The fit gives about 0.012, which is too small to be resolved here."]}, "run_times": {"this_property": ["r²SCAN single point, 2 runs (10 atoms): 15 s (50 k-points) and 20 s (162 k-points) on 4 vCPUs (Intel Xeon).", "r²SCAN single point with band energies, 2 runs (10 atoms, 50 k-points): 15 s (bands at 41 k-points) and 23 s (bands at 26 k-points) on 4 vCPUs (Intel Xeon).", "r²SCAN+SOC single point with band energies (10 atoms, 50 k-points, with a search for the band edges over many further k-points): 19 s on 16 vCPUs (Intel Xeon).", "Together these used 9.9 vCPU-minutes."]}}